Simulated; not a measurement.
{"material": "amorphous La₀.₆B₀.₄O₁.₅ on GaN", "family": "amorphous insulators on GaN and silicon carbide", "design": {"channel": "GaN", "host": "La", "guest": "B", "share": 0.4, "nitrogen": 0}, "what": "one periodic stack of amorphous La₀.₆B₀.₄O₁.₅ and GaN(0001), with two interfaces", "formula": "Ga120La25B17H18N120O72", "method": "Quenched from the melt with the learned potential PET-MAD, and partly relaxed in r²SCAN with the channel's inner planes held. The barriers use this stack's line-up, HSE06 edges for the channel, and dielectric-dependent PBE0 edges for the vibrating glass. The channel is two mirrored halves, whose backs are capped with hydrogen and face each other across a gap.", "check_against_measurements": {"summary": "Barriers for holes were compared with 18 photoemission values from three groups, mostly of simple oxides on GaN. A change of insulator within one group's values was 0.63 eV off, against 1.03 eV for predicting no change, but among the metal oxides alone it was hardly better than predicting no change. Barriers for electrons failed the same check (1.6 eV off, no better than no change), and oxynitrides, the interface's own dipole and the other properties are unchecked.", "properties": {"barrier for holes": {"bar": "missed, with an error in a change of 0.63 eV, where 0.5 was allowed and predicting no change gives 1.03", "least_change_taken_as_resolved": "0.65 eV"}}, "failed": {"barrier for electrons": "an error in a change of 1.63 eV, against a bar of 0.50 and 1.60 for predicting no change"}}, "known_limit": "Against 12 measured cases on GaN and SiC, ten of this method's conduction edges were within about 0.8 eV, as often high as low. MgO's was about 3 eV too low, and that of an oxide of Al and Ti 1.5 eV too high. So a change in the barrier for electrons between insulators was no better than predicting none.", "caveats": ["By our own rule, a cell is partly crystallised if its cations' strongest Bragg peak is over half a perfect crystal's. Glassy ones have 0.15 to 0.4 of it, and some lie between.", "The hybrid's gaps of these glasses can miss those of real films by about 2 eV either way. Silica's is 9.9 eV against a measured 8.9 (Afanas'ev and Stesmans, 2000), and MgO's barriers on GaN are 2.3 eV for holes and 0.1 for electrons, against a measured 1.2 and 2.8 (Supardan and colleagues, 2019)."], "against_photoemission": "This very pair wasn't compared. In the check's La₂O₃ on GaN, the barrier for holes is 0.97 eV below one group's measured value. This design may miss by another amount.", "quench_ps": 14.1, "partly_crystallised": false, "strongest_bragg_peak_of_the_cations": 0.178, "barriers_ev": {"electrons": 2.161, "holes": 1.09}, "r2scan_gap_at_one_k_point_ev": 2.426, "largest_force_left_ev_angstrom": 0.136, "structure_from_learned_potential": {"lattice_angstrom": [[9.567, 5.524, 0.0], [-9.567, 5.524, 0.0], [0.0, 0.0, 46.143]], "sites_fractional": [["Ga", 0.9894, 0.4922, 0.609], ["Ga", 0.174, 0.8289, 0.6083], ["Ga", 0.997, 0.9892, 0.6051], ["Ga", 0.1689, 0.334, 0.6106], ["Ga", 0.3311, 0.6633, 0.6088], ["Ga", 0.3384, 0.1642, 0.6071], ["Ga", 0.5041, 0.5012, 0.6073], ["Ga", 0.6651, 0.8332, 0.6077], ["Ga", 0.5038, 0.001, 0.6052], ["Ga", 0.6653, 0.3329, 0.6065], ["Ga", 0.8362, 0.6664, 0.6062], ["Ga", 0.8345, 0.1659, 0.6075], ["N", 0.1605, 0.6562, 0.595], ["N", 0.3353, 0.9964, 0.5932], ["N", 0.1659, 0.1637, 0.596], ["N", 0.333, 0.4985, 0.595], ["N", 0.4972, 0.829, 0.5936], ["N", 0.5, 0.3329, 0.5932], ["N", 0.6718, 0.6717, 0.5938], ["N", 0.8344, 0.9984, 0.5937], ["N", 0.6708, 0.1692, 0.5927], ["N", 0.831, 0.4989, 0.5932], ["N", 0.0081, 0.8295, 0.5929], ["N", 0.0016, 0.3317, 0.5954], ["Ga", 0.1656, 0.665, 0.5523], ["Ga", 0.3331, 0.9993, 0.5513], ["Ga", 0.167, 0.1673, 0.5524], ["Ga", 0.3329, 0.4998, 0.5524], ["Ga", 0.4994, 0.8321, 0.5515], ["Ga", 0.5002, 0.3335, 0.5513], ["Ga", 0.6674, 0.6677, 0.5516], ["Ga", 0.833, 0.9998, 0.5514], ["Ga", 0.6676, 0.1674, 0.551], ["Ga", 0.8335, 0.4998, 0.5513], ["Ga", 0.0016, 0.8325, 0.5511], ["Ga", 0.0007, 0.3334, 0.5524], ["N", 0.0, 0.5, 0.5379], ["N", 0.1667, 0.8333, 0.5379], ["N", 0.0, 0.0, 0.5379], ["N", 0.1667, 0.3333, 0.5379], ["N", 0.3333, 0.6667, 0.5379], ["N", 0.3333, 0.1667, 0.5379], ["N", 0.5, 0.5, 0.5379], ["N", 0.6667, 0.8333, 0.5379], ["N", 0.5, 0.0, 0.5379], ["N", 0.6667, 0.3333, 0.5379], ["N", 0.8333, 0.6667, 0.5379], ["N", 0.8333, 0.1667, 0.5379], ["Ga", 0.0, 0.5, 0.4955], ["Ga", 0.1667, 0.8333, 0.4955], ["Ga", 0.0, 0.0, 0.4955], ["Ga", 0.1667, 0.3333, 0.4955], ["Ga", 0.3333, 0.6667, 0.4955], ["Ga", 0.3333, 0.1667, 0.4955], ["Ga", 0.5, 0.5, 0.4955], ["Ga", 0.6667, 0.8333, 0.4955], ["Ga", 0.5, 0.0, 0.4955], ["Ga", 0.6667, 0.3333, 0.4955], ["Ga", 0.8333, 0.6667, 0.4955], ["Ga", 0.8333, 0.1667, 0.4955], ["N", 0.1667, 0.6667, 0.4816], ["N", 0.3333, 1.0, 0.4816], ["N", 0.1667, 0.1667, 0.4816], ["N", 0.3333, 0.5, 0.4816], ["N", 0.5, 0.8333, 0.4816], ["N", 0.5, 0.3333, 0.4816], ["N", 0.6667, 0.6667, 0.4816], ["N", 0.8333, 1.0, 0.4816], ["N", 0.6667, 0.1667, 0.4816], ["N", 0.8333, 0.5, 0.4816], ["N", 0.0, 0.8333, 0.4816], ["N", 1.0, 0.3333, 0.4816], ["Ga", 0.1667, 0.6667, 0.4392], ["Ga", 0.3333, 1.0, 0.4392], ["Ga", 0.1667, 0.1667, 0.4392], ["Ga", 0.3333, 0.5, 0.4392], ["Ga", 0.5, 0.8333, 0.4392], ["Ga", 0.5, 0.3333, 0.4392], ["Ga", 0.6667, 0.6667, 0.4392], ["Ga", 0.8333, 1.0, 0.4392], ["Ga", 0.6667, 0.1667, 0.4392], ["Ga", 0.8333, 0.5, 0.4392], ["Ga", 0.0, 0.8333, 0.4392], ["Ga", 1.0, 0.3333, 0.4392], ["N", 0.0, 0.5, 0.4253], ["N", 0.1667, 0.8333, 0.4253], ["N", 0.0, 0.0, 0.4253], ["N", 0.1667, 0.3333, 0.4253], ["N", 0.3333, 0.6667, 0.4253], ["N", 0.3333, 0.1667, 0.4253], ["N", 0.5, 0.5, 0.4253], ["N", 0.6667, 0.8333, 0.4253], ["N", 0.5, 0.0, 0.4253], ["N", 0.6667, 0.3333, 0.4253], ["N", 0.8333, 0.6667, 0.4253], ["N", 0.8333, 0.1667, 0.4253], ["Ga", 0.0, 0.5, 0.3829], ["Ga", 0.1667, 0.8333, 0.3829], ["Ga", 0.0, 0.0, 0.3829], ["Ga", 0.1667, 0.3333, 0.3829], ["Ga", 0.3333, 0.6667, 0.3829], ["Ga", 0.3333, 0.1667, 0.3829], ["Ga", 0.5, 0.5, 0.3829], ["Ga", 0.6667, 0.8333, 0.3829], ["Ga", 0.5, 0.0, 0.3829], ["Ga", 0.6667, 0.3333, 0.3829], ["Ga", 0.8333, 0.6667, 0.3829], ["Ga", 0.8333, 0.1667, 0.3829], ["N", 0.1667, 0.6667, 0.369], ["N", 0.3333, 1.0, 0.369], ["N", 0.1667, 0.1667, 0.369], ["N", 0.3333, 0.5, 0.369], ["N", 0.5, 0.8333, 0.369], ["N", 0.5, 0.3333, 0.369], ["N", 0.6667, 0.6667, 0.369], ["N", 0.8333, 1.0, 0.369], ["N", 0.6667, 0.1667, 0.369], ["N", 0.8333, 0.5, 0.369], ["N", 0.0, 0.8333, 0.369], ["N", 1.0, 0.3333, 0.369], ["H", 0.3333, 1.0, 0.3469], ["H", 0.1667, 0.1667, 0.3469], ["H", 0.3333, 0.5, 0.3469], ["H", 0.5, 0.8333, 0.3469], ["H", 0.6667, 0.6667, 0.3469], ["H", 0.6667, 0.1667, 0.3469], ["H", 0.8333, 0.5, 0.3469], ["H", 0.0, 0.8333, 0.3469], ["H", 1.0, 0.3333, 0.3469], ["Ga", 0.9966, 0.4968, 0.0118], ["Ga", 0.166, 0.8338, 0.0009], ["Ga", 0.9991, 0.9971, 0.9987], ["Ga", 0.1562, 0.3241, 0.9991], ["Ga", 0.3285, 0.6566, 0.9984], ["Ga", 0.3314, 0.1661, 0.9961], ["Ga", 0.503, 0.5013, 0.0019], ["Ga", 0.6677, 0.8323, 0.9962], ["Ga", 0.4941, 0.9978, 0.997], ["Ga", 0.6633, 0.3288, 0.0013], ["Ga", 0.838, 0.664, 0.0001], ["Ga", 0.8256, 0.1688, 0.0033], ["N", 0.166, 0.6646, 0.0145], ["N", 0.3319, 0.0014, 0.013], ["N", 0.1654, 0.163, 0.013], ["N", 0.3276, 0.4917, 0.0136], ["N", 0.4968, 0.8287, 0.0112], ["N", 0.4975, 0.3296, 0.0133], ["N", 0.6723, 0.6706, 0.0136], ["N", 0.8318, 0.0014, 0.0123], ["N", 0.657, 0.1607, 0.0151], ["N", 0.828, 0.4942, 0.0161], ["N", 0.9995, 0.833, 0.0143], ["N", 0.997, 0.3297, 0.0161], ["Ga", 0.1703, 0.6699, 0.0576], ["Ga", 0.3345, 0.0018, 0.0554], ["Ga", 0.1673, 0.1657, 0.0554], ["Ga", 0.3323, 0.4989, 0.0559], ["Ga", 0.5006, 0.8335, 0.0546], ["Ga", 0.4984, 0.3318, 0.0559], ["Ga", 0.6677, 0.6683, 0.0559], ["Ga", 0.833, 0.9986, 0.0555], ["Ga", 0.6642, 0.1652, 0.0568], ["Ga", 0.8297, 0.4996, 0.0583], ["Ga", 0.0001, 0.8338, 0.0562], ["Ga", 0.0006, 0.3303, 0.0584], ["N", 0.0, 0.5, 0.0702], ["N", 0.1667, 0.8333, 0.0702], ["N", 0.0, 0.0, 0.0702], ["N", 0.1667, 0.3333, 0.0702], ["N", 0.3333, 0.6667, 0.0702], ["N", 0.3333, 0.1667, 0.0702], ["N", 0.5, 0.5, 0.0702], ["N", 0.6667, 0.8333, 0.0702], ["N", 0.5, 0.0, 0.0702], ["N", 0.6667, 0.3333, 0.0702], ["N", 0.8333, 0.6667, 0.0702], ["N", 0.8333, 0.1667, 0.0702], ["Ga", 0.0, 0.5, 0.1126], ["Ga", 0.1667, 0.8333, 0.1126], ["Ga", 0.0, 0.0, 0.1126], ["Ga", 0.1667, 0.3333, 0.1126], ["Ga", 0.3333, 0.6667, 0.1126], ["Ga", 0.3333, 0.1667, 0.1126], ["Ga", 0.5, 0.5, 0.1126], ["Ga", 0.6667, 0.8333, 0.1126], ["Ga", 0.5, 0.0, 0.1126], ["Ga", 0.6667, 0.3333, 0.1126], ["Ga", 0.8333, 0.6667, 0.1126], ["Ga", 0.8333, 0.1667, 0.1126], ["N", 0.1667, 0.6667, 0.1264], ["N", 0.3333, 1.0, 0.1264], ["N", 0.1667, 0.1667, 0.1264], ["N", 0.3333, 0.5, 0.1264], ["N", 0.5, 0.8333, 0.1264], ["N", 0.5, 0.3333, 0.1264], ["N", 0.6667, 0.6667, 0.1264], ["N", 0.8333, 1.0, 0.1264], ["N", 0.6667, 0.1667, 0.1264], ["N", 0.8333, 0.5, 0.1264], ["N", 0.0, 0.8333, 0.1264], ["N", 1.0, 0.3333, 0.1264], ["Ga", 0.1667, 0.6667, 0.1689], ["Ga", 0.3333, 1.0, 0.1689], ["Ga", 0.1667, 0.1667, 0.1689], ["Ga", 0.3333, 0.5, 0.1689], ["Ga", 0.5, 0.8333, 0.1689], ["Ga", 0.5, 0.3333, 0.1689], ["Ga", 0.6667, 0.6667, 0.1689], ["Ga", 0.8333, 1.0, 0.1689], ["Ga", 0.6667, 0.1667, 0.1689], ["Ga", 0.8333, 0.5, 0.1689], ["Ga", 0.0, 0.8333, 0.1689], ["Ga", 1.0, 0.3333, 0.1689], ["N", 0.0, 0.5, 0.1827], ["N", 0.1667, 0.8333, 0.1827], ["N", 0.0, 0.0, 0.1827], ["N", 0.1667, 0.3333, 0.1827], ["N", 0.3333, 0.6667, 0.1827], ["N", 0.3333, 0.1667, 0.1827], ["N", 0.5, 0.5, 0.1827], ["N", 0.6667, 0.8333, 0.1827], ["N", 0.5, 0.0, 0.1827], ["N", 0.6667, 0.3333, 0.1827], ["N", 0.8333, 0.6667, 0.1827], ["N", 0.8333, 0.1667, 0.1827], ["Ga", 0.0, 0.5, 0.2251], ["Ga", 0.1667, 0.8333, 0.2251], ["Ga", 0.0, 0.0, 0.2251], ["Ga", 0.1667, 0.3333, 0.2251], ["Ga", 0.3333, 0.6667, 0.2251], ["Ga", 0.3333, 0.1667, 0.2251], ["Ga", 0.5, 0.5, 0.2251], ["Ga", 0.6667, 0.8333, 0.2251], ["Ga", 0.5, 0.0, 0.2251], ["Ga", 0.6667, 0.3333, 0.2251], ["Ga", 0.8333, 0.6667, 0.2251], ["Ga", 0.8333, 0.1667, 0.2251], ["N", 0.1667, 0.6667, 0.239], ["N", 0.3333, 1.0, 0.239], ["N", 0.1667, 0.1667, 0.239], ["N", 0.3333, 0.5, 0.239], ["N", 0.5, 0.8333, 0.239], ["N", 0.5, 0.3333, 0.239], ["N", 0.6667, 0.6667, 0.239], ["N", 0.8333, 1.0, 0.239], ["N", 0.6667, 0.1667, 0.239], ["N", 0.8333, 0.5, 0.239], ["N", 0.0, 0.8333, 0.239], ["N", 1.0, 0.3333, 0.239], ["H", 0.3333, 1.0, 0.2611], ["H", 0.1667, 0.1667, 0.2611], ["H", 0.3333, 0.5, 0.2611], ["H", 0.5, 0.8333, 0.2611], ["H", 0.6667, 0.6667, 0.2611], ["H", 0.6667, 0.1667, 0.2611], ["H", 0.8333, 0.5, 0.2611], ["H", 0.0, 0.8333, 0.2611], ["H", 1.0, 0.3333, 0.2611], ["B", 0.1759, 0.5048, 0.7343], ["O", 0.8036, 0.1337, 0.6481], ["O", 0.6083, 0.5756, 0.8231], ["O", 0.3515, 0.1506, 0.6461], ["O", 0.3924, 0.4371, 0.7778], ["B", 0.6723, 0.0129, 0.6497], ["La", 0.8943, 0.0968, 0.934], ["O", 0.8681, 0.6386, 0.9624], ["O", 0.7044, 0.3666, 0.8155], ["O", 0.8539, 0.6917, 0.7724], ["O", 0.6926, 0.334, 0.9611], ["O", 0.5118, 0.8882, 0.7678], ["La", 0.2612, 0.1038, 0.8516], ["O", 0.3745, 0.8564, 0.6858], ["O", 0.9669, 0.31, 0.8143], ["La", 0.706, 0.634, 0.9314], ["La", 0.6894, 0.093, 0.7465], ["O", 0.4602, 0.6788, 0.8213], ["O", 0.2624, 0.2908, 0.8856], ["O", 0.9744, 0.1105, 0.7013], ["O", 0.8279, 0.2209, 0.9642], ["O", 0.7577, 0.9032, 0.7431], ["La", 0.3258, 0.4135, 0.9361], ["La", 0.9349, 0.9341, 0.7772], ["O", 0.7302, 0.1111, 0.858], ["B", 0.3026, 0.7866, 0.6598], ["O", 0.6943, 0.8033, 0.8046], ["La", 0.8436, 0.559, 0.7324], ["O", 0.1693, 0.8158, 0.9616], ["O", 0.5015, 0.749, 0.7054], ["O", 0.2164, 0.8282, 0.6479], ["B", 0.1211, 0.2077, 0.8899], ["La", 0.4908, 0.4879, 0.8692], ["La", 0.5421, 0.6967, 0.7553], ["O", 0.7753, 0.628, 0.8735], ["B", 0.9015, 0.6464, 0.8829], ["O", 0.0727, 0.2325, 0.7793], ["La", 0.8554, 0.6305, 0.8203], ["O", 0.0556, 0.8808, 0.8223], ["O", 0.1651, 0.5048, 0.8512], ["B", 0.6402, 0.0205, 0.8788], ["O", 0.3715, 0.2793, 0.7016], ["B", 0.4018, 0.3711, 0.8024], ["O", 0.2368, 0.7221, 0.9081], ["O", 0.5162, 0.2771, 0.8506], ["B", 0.7937, 0.3094, 0.9495], ["O", 0.6812, 0.8427, 0.9558], ["O", 0.4841, 0.6255, 0.9061], ["B", 0.4977, 0.8627, 0.6957], ["B", 0.5872, 0.6845, 0.8172], ["B", 0.7038, 0.2948, 0.7893], ["O", 0.6749, 0.3396, 0.6466], ["B", 0.9561, 0.2091, 0.7953], ["O", 0.6676, 0.8835, 0.6473], ["La", 0.1448, 0.9537, 0.9284], ["O", 0.3225, 0.0402, 0.8922], ["O", 0.1137, 0.7044, 0.809], ["O", 0.4934, 0.0106, 0.9575], ["O", 0.9799, 0.9351, 0.6453], ["O", 0.9951, 0.9896, 0.9585], ["B", 0.5618, 0.3092, 0.8236], ["O", 0.6692, 0.0431, 0.9077], ["La", 0.6004, 0.959, 0.8177], ["La", 0.2081, 0.4822, 0.8035], ["La", 0.7747, 0.8733, 0.6956], ["O", 0.4757, 0.2985, 0.8001], ["La", 0.5155, 0.1923, 0.9228], ["O", 0.1139, 0.3001, 0.9602], ["La", 0.4402, 0.5144, 0.6859], ["O", 0.2641, 0.6003, 0.7546], ["O", 0.5287, 0.5272, 0.6453], ["O", 0.2222, 0.4236, 0.7189], ["La", 0.4728, 0.8162, 0.9301], ["O", 0.6206, 0.9903, 0.6962], ["O", 0.9748, 0.8163, 0.6879], ["O", 0.9296, 0.444, 0.6484], ["O", 0.5411, 0.4043, 0.9105], ["O", 0.0754, 0.7581, 0.7264], ["O", 0.7722, 0.3615, 0.7652], ["La", 0.1658, 0.1311, 0.6722], ["O", 0.7869, 0.3602, 0.6909], ["La", 0.2623, 0.2376, 0.746], ["O", 0.5203, 0.5159, 0.9629], ["La", 0.9998, 0.3262, 0.6869], ["O", 0.3195, 0.351, 0.8258], ["B", 0.0947, 0.8541, 0.7063], ["O", 0.1755, 0.0221, 0.7652], ["O", 0.0434, 0.4778, 0.7278], ["La", 0.0681, 0.6019, 0.9404], ["O", 0.2935, 0.9281, 0.8244], ["O", 0.0633, 0.0648, 0.8897], ["O", 0.0389, 0.2648, 0.8965], ["O", 0.835, 0.0837, 0.7919], ["O", 0.5176, 0.9027, 0.8695], ["B", 0.7974, 0.3871, 0.6615], ["La", 0.298, 0.9029, 0.7526], ["O", 0.166, 0.3302, 0.651], ["La", 0.2606, 0.7323, 0.8616], ["O", 0.6247, 0.1542, 0.7915], ["B", 0.9493, 0.8084, 0.6577], ["O", 0.8535, 0.3637, 0.9235], ["O", 0.3277, 0.6856, 0.649], ["O", 0.6584, 0.6231, 0.717], ["O", 0.9679, 0.5919, 0.8658], ["O", 0.4831, 0.0897, 0.7325], ["O", 0.2969, 0.624, 0.9592], ["O", 0.963, 0.7178, 0.9079], ["B", 0.154, 0.8386, 0.8171], ["O", 0.2093, 0.9813, 0.7046], ["La", 0.9333, 0.3518, 0.8647], ["La", 0.495, 0.1507, 0.6834], ["O", 0.8743, 0.6833, 0.6457], ["O", 0.553, 0.0214, 0.6442], ["O", 0.3316, 0.1742, 0.9553]]}, "structure_after_r2scan": {"lattice_angstrom": [[9.567, 5.524, 0.0], [-9.567, 5.524, 0.0], [0.0, 0.0, 46.143]], "sites_fractional": [["Ga", 0.9907, 0.4952, 0.6089], ["Ga", 0.1748, 0.8312, 0.6086], ["Ga", 0.9969, 0.9916, 0.6057], ["Ga", 0.169, 0.3393, 0.6102], ["Ga", 0.3325, 0.6666, 0.6094], ["Ga", 0.3397, 0.1667, 0.6068], ["Ga", 0.5046, 0.5032, 0.6074], ["Ga", 0.6655, 0.8354, 0.6087], ["Ga", 0.5049, 0.0038, 0.6054], ["Ga", 0.6667, 0.3352, 0.607], ["Ga", 0.837, 0.6694, 0.6073], ["Ga", 0.8351, 0.168, 0.6081], ["N", 0.162, 0.6589, 0.595], ["N", 0.3361, 0.9984, 0.5932], ["N", 0.1661, 0.1666, 0.5962], ["N", 0.3345, 0.5023, 0.5948], ["N", 0.4986, 0.8315, 0.5939], ["N", 0.502, 0.3355, 0.5932], ["N", 0.6732, 0.6746, 0.5942], ["N", 0.8344, 0.0003, 0.594], ["N", 0.6722, 0.1719, 0.5928], ["N", 0.8319, 0.5024, 0.5935], ["N", 0.0088, 0.8324, 0.5934], ["N", 0.0006, 0.3337, 0.5951], ["Ga", 0.1659, 0.6652, 0.5524], ["Ga", 0.3333, 0.9994, 0.5514], ["Ga", 0.1668, 0.1675, 0.5526], ["Ga", 0.3332, 0.5005, 0.5524], ["Ga", 0.4996, 0.8323, 0.5518], ["Ga", 0.5007, 0.334, 0.5514], ["Ga", 0.6678, 0.6683, 0.552], ["Ga", 0.8328, 1.0, 0.5518], ["Ga", 0.6679, 0.1679, 0.5512], ["Ga", 0.8334, 0.5004, 0.5516], ["Ga", 0.0016, 0.8327, 0.5515], ["Ga", 0.0002, 0.3334, 0.5524], ["N", 0.0, 0.5, 0.5379], ["N", 0.1667, 0.8333, 0.5379], ["N", 0.0, 0.0, 0.5379], ["N", 0.1667, 0.3333, 0.5379], ["N", 0.3333, 0.6667, 0.5379], ["N", 0.3333, 0.1667, 0.5379], ["N", 0.5, 0.5, 0.5379], ["N", 0.6667, 0.8333, 0.5379], ["N", 0.5, 0.0, 0.5379], ["N", 0.6667, 0.3333, 0.5379], ["N", 0.8333, 0.6667, 0.5379], ["N", 0.8333, 0.1667, 0.5379], ["Ga", 0.0, 0.5, 0.4955], ["Ga", 0.1667, 0.8333, 0.4955], ["Ga", 0.0, 0.0, 0.4955], ["Ga", 0.1667, 0.3333, 0.4955], ["Ga", 0.3333, 0.6667, 0.4955], ["Ga", 0.3333, 0.1667, 0.4955], ["Ga", 0.5, 0.5, 0.4955], ["Ga", 0.6667, 0.8333, 0.4955], ["Ga", 0.5, 0.0, 0.4955], ["Ga", 0.6667, 0.3333, 0.4955], ["Ga", 0.8333, 0.6667, 0.4955], ["Ga", 0.8333, 0.1667, 0.4955], ["N", 0.1667, 0.6667, 0.4816], ["N", 0.3333, 1.0, 0.4816], ["N", 0.1667, 0.1667, 0.4816], ["N", 0.3333, 0.5, 0.4816], ["N", 0.5, 0.8333, 0.4816], ["N", 0.5, 0.3333, 0.4816], ["N", 0.6667, 0.6667, 0.4816], ["N", 0.8333, 1.0, 0.4816], ["N", 0.6667, 0.1667, 0.4816], ["N", 0.8333, 0.5, 0.4816], ["N", 0.0, 0.8333, 0.4816], ["N", 1.0, 0.3333, 0.4816], ["Ga", 0.1667, 0.6667, 0.4392], ["Ga", 0.3333, 1.0, 0.4392], ["Ga", 0.1667, 0.1667, 0.4392], ["Ga", 0.3333, 0.5, 0.4392], ["Ga", 0.5, 0.8333, 0.4392], ["Ga", 0.5, 0.3333, 0.4392], ["Ga", 0.6667, 0.6667, 0.4392], ["Ga", 0.8333, 1.0, 0.4392], ["Ga", 0.6667, 0.1667, 0.4392], ["Ga", 0.8333, 0.5, 0.4392], ["Ga", 0.0, 0.8333, 0.4392], ["Ga", 1.0, 0.3333, 0.4392], ["N", 0.0, 0.5, 0.4253], ["N", 0.1667, 0.8333, 0.4253], ["N", 0.0, 0.0, 0.4253], ["N", 0.1667, 0.3333, 0.4253], ["N", 0.3333, 0.6667, 0.4253], ["N", 0.3333, 0.1667, 0.4253], ["N", 0.5, 0.5, 0.4253], ["N", 0.6667, 0.8333, 0.4253], ["N", 0.5, 0.0, 0.4253], ["N", 0.6667, 0.3333, 0.4253], ["N", 0.8333, 0.6667, 0.4253], ["N", 0.8333, 0.1667, 0.4253], ["Ga", 0.0, 0.5, 0.3829], ["Ga", 0.1667, 0.8333, 0.3829], ["Ga", 0.0, 0.0, 0.3829], ["Ga", 0.1667, 0.3333, 0.3829], ["Ga", 0.3333, 0.6667, 0.3829], ["Ga", 0.3333, 0.1667, 0.3829], ["Ga", 0.5, 0.5, 0.3829], ["Ga", 0.6667, 0.8333, 0.3829], ["Ga", 0.5, 0.0, 0.3829], ["Ga", 0.6667, 0.3333, 0.3829], ["Ga", 0.8333, 0.6667, 0.3829], ["Ga", 0.8333, 0.1667, 0.3829], ["N", 0.1667, 0.6667, 0.369], ["N", 0.3333, 1.0, 0.369], ["N", 0.1667, 0.1667, 0.369], ["N", 0.3333, 0.5, 0.369], ["N", 0.5, 0.8333, 0.369], ["N", 0.5, 0.3333, 0.369], ["N", 0.6667, 0.6667, 0.369], ["N", 0.8333, 1.0, 0.369], ["N", 0.6667, 0.1667, 0.369], ["N", 0.8333, 0.5, 0.369], ["N", 0.0, 0.8333, 0.369], ["N", 1.0, 0.3333, 0.369], ["H", 0.3333, 1.0, 0.3469], ["H", 0.1667, 0.1667, 0.3469], ["H", 0.3333, 0.5, 0.3469], ["H", 0.5, 0.8333, 0.3469], ["H", 0.6667, 0.6667, 0.3469], ["H", 0.6667, 0.1667, 0.3469], ["H", 0.8333, 0.5, 0.3469], ["H", 0.0, 0.8333, 0.3469], ["H", 1.0, 0.3333, 0.3469], ["Ga", 0.9974, 0.4982, 0.011], ["Ga", 0.1659, 0.8373, 0.001], ["Ga", 0.9988, 0.9985, 0.9981], ["Ga", 0.1582, 0.3256, 0.9992], ["Ga", 0.3283, 0.6594, 0.998], ["Ga", 0.3324, 0.1685, 0.996], ["Ga", 0.5038, 0.5038, 0.0019], ["Ga", 0.6675, 0.8348, 0.9965], ["Ga", 0.4949, 0.0012, 0.997], ["Ga", 0.6639, 0.3307, 0.0014], ["Ga", 0.8385, 0.6654, 0.0004], ["Ga", 0.827, 0.1719, 0.003], ["N", 0.1661, 0.6672, 0.0144], ["N", 0.3328, 0.0042, 0.0132], ["N", 0.1659, 0.1637, 0.013], ["N", 0.3284, 0.4947, 0.0135], ["N", 0.4965, 0.831, 0.0113], ["N", 0.4983, 0.332, 0.0134], ["N", 0.6731, 0.6729, 0.0138], ["N", 0.8325, 0.0042, 0.0123], ["N", 0.6585, 0.163, 0.0151], ["N", 0.8289, 0.4954, 0.0162], ["N", 0.9991, 0.8352, 0.0145], ["N", 0.9988, 0.3318, 0.0162], ["Ga", 0.1701, 0.67, 0.0572], ["Ga", 0.3346, 0.0023, 0.0553], ["Ga", 0.1673, 0.1655, 0.0552], ["Ga", 0.3322, 0.4992, 0.0557], ["Ga", 0.5003, 0.8338, 0.0544], ["Ga", 0.4983, 0.3319, 0.0557], ["Ga", 0.6679, 0.6687, 0.0558], ["Ga", 0.8332, 0.9991, 0.0553], ["Ga", 0.6643, 0.1653, 0.0567], ["Ga", 0.83, 0.4997, 0.0581], ["Ga", 0.9999, 0.8343, 0.0562], ["Ga", 0.0007, 0.3307, 0.0581], ["N", 0.0, 0.5, 0.0702], ["N", 0.1667, 0.8333, 0.0702], ["N", 0.0, 0.0, 0.0702], ["N", 0.1667, 0.3333, 0.0702], ["N", 0.3333, 0.6667, 0.0702], ["N", 0.3333, 0.1667, 0.0702], ["N", 0.5, 0.5, 0.0702], ["N", 0.6667, 0.8333, 0.0702], ["N", 0.5, 0.0, 0.0702], ["N", 0.6667, 0.3333, 0.0702], ["N", 0.8333, 0.6667, 0.0702], ["N", 0.8333, 0.1667, 0.0702], ["Ga", 0.0, 0.5, 0.1126], ["Ga", 0.1667, 0.8333, 0.1126], ["Ga", 0.0, 0.0, 0.1126], ["Ga", 0.1667, 0.3333, 0.1126], ["Ga", 0.3333, 0.6667, 0.1126], ["Ga", 0.3333, 0.1667, 0.1126], ["Ga", 0.5, 0.5, 0.1126], ["Ga", 0.6667, 0.8333, 0.1126], ["Ga", 0.5, 0.0, 0.1126], ["Ga", 0.6667, 0.3333, 0.1126], ["Ga", 0.8333, 0.6667, 0.1126], ["Ga", 0.8333, 0.1667, 0.1126], ["N", 0.1667, 0.6667, 0.1264], ["N", 0.3333, 1.0, 0.1264], ["N", 0.1667, 0.1667, 0.1264], ["N", 0.3333, 0.5, 0.1264], ["N", 0.5, 0.8333, 0.1264], ["N", 0.5, 0.3333, 0.1264], ["N", 0.6667, 0.6667, 0.1264], ["N", 0.8333, 1.0, 0.1264], ["N", 0.6667, 0.1667, 0.1264], ["N", 0.8333, 0.5, 0.1264], ["N", 0.0, 0.8333, 0.1264], ["N", 1.0, 0.3333, 0.1264], ["Ga", 0.1667, 0.6667, 0.1689], ["Ga", 0.3333, 1.0, 0.1689], ["Ga", 0.1667, 0.1667, 0.1689], ["Ga", 0.3333, 0.5, 0.1689], ["Ga", 0.5, 0.8333, 0.1689], ["Ga", 0.5, 0.3333, 0.1689], ["Ga", 0.6667, 0.6667, 0.1689], ["Ga", 0.8333, 1.0, 0.1689], ["Ga", 0.6667, 0.1667, 0.1689], ["Ga", 0.8333, 0.5, 0.1689], ["Ga", 0.0, 0.8333, 0.1689], ["Ga", 1.0, 0.3333, 0.1689], ["N", 0.0, 0.5, 0.1827], ["N", 0.1667, 0.8333, 0.1827], ["N", 0.0, 0.0, 0.1827], ["N", 0.1667, 0.3333, 0.1827], ["N", 0.3333, 0.6667, 0.1827], ["N", 0.3333, 0.1667, 0.1827], ["N", 0.5, 0.5, 0.1827], ["N", 0.6667, 0.8333, 0.1827], ["N", 0.5, 0.0, 0.1827], ["N", 0.6667, 0.3333, 0.1827], ["N", 0.8333, 0.6667, 0.1827], ["N", 0.8333, 0.1667, 0.1827], ["Ga", 0.0, 0.5, 0.2251], ["Ga", 0.1667, 0.8333, 0.2251], ["Ga", 0.0, 0.0, 0.2251], ["Ga", 0.1667, 0.3333, 0.2251], ["Ga", 0.3333, 0.6667, 0.2251], ["Ga", 0.3333, 0.1667, 0.2251], ["Ga", 0.5, 0.5, 0.2251], ["Ga", 0.6667, 0.8333, 0.2251], ["Ga", 0.5, 0.0, 0.2251], ["Ga", 0.6667, 0.3333, 0.2251], ["Ga", 0.8333, 0.6667, 0.2251], ["Ga", 0.8333, 0.1667, 0.2251], ["N", 0.1667, 0.6667, 0.239], ["N", 0.3333, 1.0, 0.239], ["N", 0.1667, 0.1667, 0.239], ["N", 0.3333, 0.5, 0.239], ["N", 0.5, 0.8333, 0.239], ["N", 0.5, 0.3333, 0.239], ["N", 0.6667, 0.6667, 0.239], ["N", 0.8333, 1.0, 0.239], ["N", 0.6667, 0.1667, 0.239], ["N", 0.8333, 0.5, 0.239], ["N", 0.0, 0.8333, 0.239], ["N", 1.0, 0.3333, 0.239], ["H", 0.3333, 1.0, 0.2611], ["H", 0.1667, 0.1667, 0.2611], ["H", 0.3333, 0.5, 0.2611], ["H", 0.5, 0.8333, 0.2611], ["H", 0.6667, 0.6667, 0.2611], ["H", 0.6667, 0.1667, 0.2611], ["H", 0.8333, 0.5, 0.2611], ["H", 0.0, 0.8333, 0.2611], ["H", 1.0, 0.3333, 0.2611], ["B", 0.1913, 0.5574, 0.7347], ["O", 0.8065, 0.1372, 0.6486], ["O", 0.6103, 0.6062, 0.8231], ["O", 0.3561, 0.1588, 0.6456], ["O", 0.3856, 0.4624, 0.7768], ["B", 0.6734, 0.0184, 0.6504], ["La", 0.9071, 0.1135, 0.9329], ["O", 0.8651, 0.6371, 0.9629], ["O", 0.7075, 0.4039, 0.8129], ["O", 0.8601, 0.7217, 0.7734], ["O", 0.6911, 0.335, 0.9614], ["O", 0.5212, 0.9213, 0.7689], ["La", 0.2688, 0.1346, 0.8498], ["O", 0.3787, 0.8681, 0.6855], ["O", 0.9673, 0.3402, 0.8162], ["La", 0.7093, 0.6536, 0.9323], ["La", 0.6975, 0.1239, 0.746], ["O", 0.4638, 0.711, 0.8195], ["O", 0.271, 0.313, 0.8853], ["O", 0.0288, 0.17, 0.7072], ["O", 0.8365, 0.2329, 0.9644], ["O", 0.7652, 0.9335, 0.7432], ["La", 0.3283, 0.4323, 0.9357], ["La", 0.9379, 0.964, 0.7783], ["O", 0.7358, 0.1397, 0.86], ["B", 0.3065, 0.7949, 0.66], ["O", 0.7033, 0.8384, 0.8068], ["La", 0.8603, 0.5933, 0.7327], ["O", 0.1665, 0.8272, 0.962], ["O", 0.5104, 0.771, 0.7071], ["O", 0.2173, 0.8321, 0.6479], ["B", 0.1301, 0.2332, 0.8904], ["La", 0.4978, 0.5117, 0.8688], ["La", 0.5391, 0.7276, 0.7573], ["O", 0.7742, 0.6574, 0.8746], ["B", 0.8979, 0.6687, 0.8838], ["O", 0.0695, 0.273, 0.7788], ["La", 0.8567, 0.6623, 0.8212], ["O", 0.0623, 0.9123, 0.8234], ["O", 0.1748, 0.5392, 0.8527], ["B", 0.649, 0.0406, 0.8798], ["O", 0.3686, 0.3041, 0.7006], ["B", 0.3963, 0.394, 0.8007], ["O", 0.2382, 0.7545, 0.9083], ["O", 0.5224, 0.307, 0.8486], ["B", 0.7953, 0.3158, 0.9496], ["O", 0.6781, 0.8444, 0.9565], ["O", 0.4851, 0.6412, 0.9069], ["B", 0.5033, 0.8804, 0.6958], ["B", 0.592, 0.7171, 0.8177], ["B", 0.7106, 0.3271, 0.788], ["O", 0.6794, 0.3436, 0.647], ["B", 0.9555, 0.243, 0.7961], ["O", 0.6674, 0.8868, 0.6483], ["La", 0.1535, 0.9689, 0.9272], ["O", 0.3266, 0.0608, 0.89], ["O", 0.1134, 0.7293, 0.8121], ["O", 0.4961, 0.0192, 0.9577], ["O", 0.9813, 0.9445, 0.6464], ["O", 0.9933, 0.9917, 0.9581], ["B", 0.5648, 0.341, 0.8213], ["O", 0.6818, 0.0502, 0.9086], ["La", 0.6073, 0.9944, 0.8181], ["La", 0.2098, 0.5129, 0.804], ["La", 0.7791, 0.8868, 0.6969], ["O", 0.4758, 0.3276, 0.7985], ["La", 0.5196, 0.2126, 0.9222], ["O", 0.1198, 0.3029, 0.9604], ["La", 0.4549, 0.5382, 0.6866], ["O", 0.2712, 0.6458, 0.7567], ["O", 0.5288, 0.529, 0.6453], ["O", 0.2447, 0.4846, 0.7187], ["La", 0.4765, 0.8315, 0.9296], ["O", 0.6256, 0.0088, 0.6955], ["O", 0.9836, 0.8275, 0.6887], ["O", 0.9347, 0.4538, 0.6483], ["O", 0.5486, 0.4231, 0.9104], ["O", 0.0904, 0.797, 0.7296], ["O", 0.7846, 0.3886, 0.764], ["La", 0.1727, 0.1521, 0.6702], ["O", 0.7976, 0.376, 0.6914], ["La", 0.2343, 0.2644, 0.7428], ["O", 0.5199, 0.5223, 0.9632], ["La", 0.0237, 0.3673, 0.6883], ["O", 0.3177, 0.3744, 0.825], ["B", 0.108, 0.8799, 0.7067], ["O", 0.1747, 0.059, 0.7657], ["O", 0.0579, 0.5253, 0.7276], ["La", 0.0662, 0.618, 0.9391], ["O", 0.3002, 0.9595, 0.8208], ["O", 0.0683, 0.0901, 0.8916], ["O", 0.0524, 0.2948, 0.8975], ["O", 0.8372, 0.1153, 0.793], ["O", 0.5236, 0.927, 0.87], ["B", 0.803, 0.3952, 0.6618], ["La", 0.3078, 0.9459, 0.756], ["O", 0.1649, 0.3462, 0.6503], ["La", 0.2681, 0.7676, 0.8614], ["O", 0.6285, 0.1871, 0.7913], ["B", 0.9537, 0.8183, 0.6586], ["O", 0.853, 0.3722, 0.9235], ["O", 0.3319, 0.6927, 0.6496], ["O", 0.6797, 0.6573, 0.7151], ["O", 0.9601, 0.6097, 0.8672], ["O", 0.4924, 0.1136, 0.7322], ["O", 0.2948, 0.6309, 0.9587], ["O", 0.9596, 0.7382, 0.909], ["B", 0.1575, 0.867, 0.8172], ["O", 0.2218, 0.0051, 0.7025], ["La", 0.9416, 0.3794, 0.8657], ["La", 0.4944, 0.1605, 0.683], ["O", 0.8768, 0.6929, 0.6468], ["O", 0.5549, 0.0271, 0.6441], ["O", 0.3354, 0.1805, 0.9553]]}, "definitions": "The barrier for holes is the channel's valence edge less the insulator's, and that for electrons is the insulator's conduction edge less the channel's. By our own rule, the glass's valence edge passes over one filled level for every 20 anions, which in oxides usually puts it 0.2 to 0.7 eV under the highest, and with nitrogen can put it further. Its conduction edge passes over up to as many empty levels that are spread over fewer than ten atoms.", "run_times": ["r²SCAN and HSE06 on the channel's crystal (4 atoms): 11 s on 16 vCPUs (Intel Xeon).", "melt, quench and vibrations of the glass with PET-MAD, 6 runs (100 atoms): 2,052 to 2,520 s each on 4 vCPUs (AMD EPYC).", "r²SCAN relaxation of the glass in the DFT code, 6 runs (100 atoms): 241 to 827 s each on 16 vCPUs (AMD EPYC).", "levels of the glass in the DFT code, once with HSE06 and twice with dielectric-dependent PBE0, 6 runs (100 atoms): 228 to 467 s each on 16 vCPUs (AMD EPYC).", "melt and quench of the insulator on the channel with PET-MAD, 10 runs (282 atoms): 700 to 1,609 s each on 16 vCPUs (AMD EPYC, Intel Xeon).", "r²SCAN relaxation of the stack in the DFT code, 10 runs (372 atoms): 352 to 2,096 s each on 16 vCPUs (AMD EPYC, Intel Xeon)."]}